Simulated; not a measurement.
{"formula": "BiScCl6", "space_group": "C2", "property": "spin–orbit splittings at the band edges", "method": {"name": "r²SCAN with spin–orbit coupling", "program": "dft", "known_error": "In our tests on 11 semiconductors with no atom heavier than tellurium, r²SCAN's split-off energies were typically 5% under the measured ones (in Carrier and Wei, arXiv:cond-mat/0403409), while its gaps are usually too narrow, and its spin splittings have had only one test against measurement (Sakano et al., arXiv:1205.3005)."}, "notes": ["The bands, and so the gap, were made self-consistent with spin–orbit coupling, with no atom moved.", "Coordinates of k are in the reciprocal axes of the conventional cell.", "The remaining notes are on the crystal's structure and ground state.", "Without spin–orbit coupling, the gap in r²SCAN+rVV10 of a compound of Pb, Bi or Po can be far wider than the real one, as it is in PbTe and Bi₂Te₃.", "With spin–orbit coupling a gap in r²SCAN+rVV10 is usually too narrow, so it needn't be nearer the real one than the gap without."], "structure": {"cell": {"a": 6.673, "b": 11.583, "c": 6.275, "beta": 110.69}, "sites": [["Bi", "2a", 0, 0, 0], ["Sc", "2a", 0, 0.3319, 0], ["Cl", "4c", 0.2272, 0.3344, 0.759], ["Cl", "4c", 0.227, 0.1787, 0.2508], ["Cl", "4c", 0.2382, 0.4834, 0.2468]], "relaxed_in": "r²SCAN+rVV10", "starting_structure": "a calculated one from the Open Quantum Materials Database"}, "values": {"r²SCAN_gap_without_the_coupling_eV": 3.98, "r²SCAN_gap_with_the_coupling_eV": 3.23, "valence_top_at": "near k = (0.19, 0.33, 0.18)", "conduction_bottom_at": "near k = (0.31, 1, −0.22)", "valence_spin_splitting_meV": 20, "conduction_spin_splitting_meV": 140}, "ground_state": {"method": "r²SCAN+rVV10", "program": "dft", "energy_above_hull_meV_per_atom": 15, "magnetic_order": "none"}, "notes_on_the_results": {"notes": ["Without the coupling, neither edge is a threefold level that lies clear of the other bands, so no split-off energy is given.", "Spins at the valence edge: the band's two branches lie 20 meV apart. The edge is a valley away from the k-points at which time reversal makes them meet, so it has no linear coefficient. Of such points the band comes nearest to the edge at the zone-boundary point k = (0, 0, 0.5), 112 meV lower, near which its branches part by 2αk, with α of 0.07 eV Å along [0 1 0], 0.05 along [1 0 −1], and next to nothing at right angles to both.", "Spins at the conduction edge: the band's two branches lie 143 meV apart, with their spins roughly along [1 0 3]. The edge is a valley away from the k-points at which time reversal makes them meet, so it has no linear coefficient. Of such points the band comes nearest to the edge at the zone-boundary point k = (0, 1, 0), 60 meV higher, near which its branches part by 2αk, with α of 0.41 eV Å along [1 0 0], 0.13 along [0 1 0], and next to nothing at right angles to both."]}, "run_times": {"this_property": ["r²SCAN single point, 2 runs (8 atoms): 7 s (36 k-points) and 10 s (180 k-points) on 4 vCPUs (AMD EPYC).", "r²SCAN single point with band energies, 3 runs (8 atoms, 36 k-points): from 8 s (bands at 39 k-points) to 20 s (bands at 99 k-points) on 4 vCPUs (AMD EPYC), summing to 40 s.", "r²SCAN+SOC single point with band energies (8 atoms, 36 k-points, with a search for the band edges over many further k-points): 21 s on 16 vCPUs (AMD EPYC).", "Together these used 9.4 vCPU-minutes."]}}